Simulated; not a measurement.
{"formula": "La5Pd2Au", "space_group": "I4/mcm", "property": "magnetic ground state among collinear orders", "method": {"name": "r²SCAN", "program": "dft", "known_error": "On metals with no moment on V to Ni or in an f shell in our tests, it told rightly whether a magnet has a net moment or is an antiferromagnet in 4 of 7, gave moments to 7 of 18 that have no magnetic order, and made weak magnets' moments several times too large. Its competing phases and elements may have used any of our builds. Put on one zero, their energies agreed within 0.13 meV per atom in nine of ten, but about one magnetic run in fifty ended in another state."}, "notes": ["The moments are spins alone, and a site's is that within a sphere whose radius is about 0.4 of its atom's shortest bond.", "A label such as La1 counts that element's sites, in the structure's order.", "The values with spin–orbit coupling rest on a further run, with no atom moved and the spins started along c. All the others leave it out."], "caution": "Some of these results are doubtful; see the notes after them.", "structure": {"cell": {"a": 8.227, "c": 13.425}, "sites": [["La", "4c", 0, 0, 0], ["La", "16l", 0.1625, 0.6625, 0.1446], ["Pd", "8h", 0.3727, 0.8727, 0], ["Au", "4a", 0, 0, 0.25]], "relaxed_in": "r²SCAN", "starting_structure": "a calculated one from the Alexandria database"}, "values": {"magnetic_order": "ferromagnetic", "kind_of_order_is_decided_in_this_method": true, "net_moment_μB_per_formula_unit": 1.43, "magnetisation_T": 0.073, "site_moments_μB": {"La1": -0.06, "La2": 0.13, "Pd": 0.03}, "spin_polarisation_at_fermi_level_percent": -12, "with_spin_orbit": {"net_spin_moment_μB_per_formula_unit": 1.31}, "without_it_on_the_same_k_points": {"net_spin_moment_μB_per_formula_unit": 1.37}, "list_of_orders": [{"order": "parallel spins", "energy_meV_per_magnetic_atom": 0}, {"order": "parallel spins with another filling of the orbitals", "energy_meV_per_magnetic_atom": 5.6}, {"order": "no moments", "energy_meV_per_magnetic_atom": 11.5}]}, "ground_state": {"method": "r²SCAN", "program": "dft", "energy_above_hull_meV_per_atom": 41}, "notes_on_the_results": {"notes": ["By their coarse meshes of k-points, the list's energies can be several meV off.", "The polarisation is averaged over about 0.1 eV, and is negative since it favours the minority spin.", "DFT often gives a metal weak moments that the real one lacks, so this one's may not be real.", "This is the lowest state found from eight collinear starts. The list's distances and energies, per magnetic atom, are from rougher runs with fewer k-points, on the structure relaxed from parallel spins. With the two compared states relaxed and with the full k-points, the best other state lies 8.9 meV per magnetic atom higher. The atoms that count as magnetic here are 4/5 of the La."]}}